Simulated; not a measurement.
{"formula": "TlF3", "space_group": "Im-3", "property": "effective masses", "method": {"name": "r²SCAN without spin–orbit coupling or phonons, as the bare bands' conductivity masses, averaged over each edge's carriers at 300 K", "program": "The DFT code and BoltzTraP2 26.3.1", "known_error": "In our tests against HSE06 with spin–orbit coupling, r²SCAN's mean masses were 8% off for the electrons of 12 semiconductors and 13% off for the holes of nine, which were mostly too light."}, "notes": ["The distance to the next band is the least at one k-point, among the states within 0.1 eV of the edge.", "Spin–orbit coupling on its heavy atoms can change the masses markedly.", "The remaining notes are on the crystal's structure and ground state.", "The gap of a halide in r²SCAN is typically 25 to 35% too narrow, by our tests."], "values": {"electron_mass_mₑ": 0.48, "electron_density_of_states_mass_mₑ": 0.47, "effective_density_of_conduction_states_at_300_K_per_cm3": 8.2e+18, "conduction_bottom_at": "Γ", "distance_to_the_next_conduction_band_eV": 3.61, "hole_mass_mₑ": 1.4, "hole_density_of_states_mass_mₑ": 6.6, "effective_density_of_valence_states_at_300_K_per_cm3": 4.2e+20, "valence_top_at": "H", "distance_to_the_next_valence_band_eV": 0.0}, "structure": {"cell": {"a": 8.243}, "sites": [["Tl", "8c", 0.25, 0.25, 0.25], ["F", "24g", 0, 0.188, 0.3008]], "relaxed_in": "r²SCAN", "starting_structure": "a calculated one from the Open Quantum Materials Database"}, "ground_state": {"method": "r²SCAN", "program": "dft", "energy_above_hull_meV_per_atom": 51, "magnetic_order": "none"}, "notes_on_the_results": {"notes": ["Two bands meet at the valence top, to within 5 meV.", "The remaining notes are on the crystal's structure and ground state.", "The crystal lies 51 meV per atom above another structure of this formula, a measured one (COD 1523805) in space group Pnma."]}, "run_times": {"this_property": ["r²SCAN single point with band energies (16 atoms, 32 k-points, bands at 18 k-points): 17 s on 4 vCPUs (Intel Xeon).", "r²SCAN single point with band energies, 5 runs (16 atoms, 32 k-points): from 12 s (bands at 110 k-points) to 54 s (bands at 320 k-points) on 16 vCPUs (Intel Xeon), summing to 2.1 min.", "BoltzTraP2, band interpolation and Boltzmann transport (16 atoms, 4 bands, 464 irreducible k-points): 10 s on 4 vCPUs (AMD EPYC).", "Together these used 36 vCPU-minutes."]}}